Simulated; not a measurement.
{"formula": "NiMn2Te2", "space_group": "Ibam", "property": "band gap", "method": {"name": "HSE06, without phonons or spin–orbit coupling, but for the values that name the coupling", "program": "dft", "known_error": "In our tests on 44 magnetic insulators of 3d metals, HSE06 missed the measured gap, mostly an edge of absorption, by 0.7 eV on average, and was usually too wide."}, "notes": ["HSE06 can hold up moments and open a false gap in a compound that is really a metal, as many with one d electron or a mixed valence are.", "That is with the moments along c, and is only an estimate, since a magnet's band edges may be other states in the two methods.", "Coordinates of k are in the reciprocal axes of the conventional cell.", "The remaining notes are on the crystal's structure and ground state.", "r²SCAN+rVV10 can choose the wrong magnetic order, or give one to a crystal that really has none."], "caution": "The crystal's structure or ground state is in some doubt; see the notes after the results.", "structure": {"cell": {"a": 6.099, "b": 11.679, "c": 5.616}, "sites": [["Ni", "4a", 0, 0, 0.25], ["Mn", "8j", 0.1913, 0.3913, 0], ["Te", "8j", 0.2417, 0.1388, 0]], "relaxed_in": "r²SCAN+rVV10", "starting_structure": "a calculated one from the Alexandria database"}, "values": {"band_gap_eV": 0.72, "gap_type": "indirect", "valence_top_at": "Γ", "conduction_bottom_at": "zone-boundary point k = (0, 1, 0)", "least_direct_gap_eV": 1.1, "least_direct_gap_at": "Γ", "band_gap_with_spin_orbit_eV": 0.7}, "ground_state": {"method": "r²SCAN+rVV10", "program": "dft", "energy_above_hull_meV_per_atom": 94, "band_gap_eV": 0.4, "band_gap_with_spin_orbit_eV": 0.38, "magnetic_order": "antiferromagnetic"}, "notes_on_the_results": {"notes": ["The gap with spin–orbit coupling is HSE06's, less the 0.02 eV that the coupling takes from the gap in r²SCAN+rVV10 on this structure.", "The coupling changes the ground state's gap by at most a third, and on average narrows its direct gaps by under a third of the least one, so the bands are taken not to be inverted by it.", "The remaining notes are on the crystal's structure and ground state.", "The crystal's relaxation moved far from the starting structure.", "The crystal's strongest bonds, judged by their lengths, formed layers before its relaxation, and now form a three-dimensional network."]}, "run_times": {"this_property": ["HSE06 single point with band energies, 2 runs (10 atoms, 32 k-points, bands at 6 k-points, spin-polarised): 39 s to 1.9 min each on 16 vCPUs.", "PBEsol+U single point, 2 runs (10 atoms, 16 k-points, spin-polarised): 10 to 12 s each on 4 vCPUs (Intel Xeon).", "PBEsol+U search for the lowest filling of the orbitals (10 atoms, 16 k-points, spin-polarised, light settings): 12 s on 4 vCPUs (Intel Xeon).", "Together these used 44 vCPU-minutes."]}}